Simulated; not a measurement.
{"property": "capture of carriers at a defect's level", "host": "wurtzite AlN", "formula": "AlN", "space_group": "P6_3mc", "defect": "C on a site of N next to O on a site of N", "symbol": "C_N–O_N", "level": "(-1/-2)", "series": ["Capture at the levels of C_N–O_N in wurtzite AlN", "Capture at the (-1/-2) level of C_N in wurtzite AlN, alone and with a neighbouring defect", "Capture at the (-1/-2) level of O_N in wurtzite AlN, alone and with a neighbouring defect"], "method": "Every value is calculated by DFT, and not measured, in our plane-wave PAW DFT code. Each is under its method's name: the screened hybrid HSE06; DD-r²SCAN, which is r²SCAN with a share of 1/ε∞ = 0.236 of unscreened exact exchange; the middle-range hybrid HISS; or plain r²SCAN, whose gap is too narrow. The cell has 160 sites, on r²SCAN's lattice, with one mean-value k-point and smooth cutoffs centred on 510 eV (HSE06 and HISS) and 540 eV (DD-r²SCAN and r²SCAN). Each charge's start came from a search of many sites, shapes and spins in r²SCAN and HSE06, on an earlier build. HSE06 relaxed those starts. To find two states that a downhill path joins, one charge's structure is then given the other charge and relaxed. Each method relaxed both states at those spins, and followed each along the line through the minima, with closed shells kept unpolarised. Lower electronic states were searched for at both minima's structures, and not at the other points. The points take a looser SCF tolerance than the default, which moved a test's energy by under 0.2 meV. Where the carrier leaves its orbital on the defect, the difference of the two curves is extended as a straight line. Levels have Kumagai and Oba's correction (Phys. Rev. B 89, 195205), and count from that method's own band edges. The ions beyond the cell are added, as a second vibration that a point charge displaces, to the relaxation energies, Huang–Rhys factors, light, barriers and cross-sections. Cross-sections follow Alkauskas, Yan and Van de Walle (Phys. Rev. B 90, 075202), on each method's anharmonic curves. All take HSE06's electron–phonon coupling with the bands within 26 meV of the edge, uncorrected for the cell's charge, and a point charge's Sommerfeld factor at HSE06's harmonic mean mass. That analysis is by our own code. There is no spin–orbit coupling, dispersion term, vibrational entropy or narrowing of the gap by vibrations.", "lab_check": {"result": "This kind missed most of the marks that were set before it was compared with measurements. Only its levels passed. The figures are HSE06's, mostly for Si, Ge and GaN, and no gate oxide or silicon nitride was checked.", "levels": "Passed in HSE06 and DD-r²SCAN, and missed in the other two. 55 of 57 were found, and missed by 0.13 eV on average (10% of the gap), and by up to 0.67. DD-r²SCAN's missed by 0.13, HISS's by 0.18 and r²SCAN's by 0.28. Differences within a host missed by 0.14 eV, which is 90% of their mean size, though those over 0.2 eV had the right sign in 93% of pairs. The only three in oxides (Ga₂O₃ and ZnO) were all about 0.4 eV too shallow (34 to 71% of their depth). HSE06's gaps of GaN and AlN are 8% too narrow, and the other hybrids' 5 to 16% too wide. Oxides' gaps may be further off.", "relaxation_energies": "Missed. 20 were too large by 0.17 eV on average (53% of the measured mean), as an offset and not a factor, and the other hybrids' were larger still. In GaN about 0.07 eV of that comes from how the measured ones are defined. Changes within a host were good to 28%, and those over 0.1 eV had the right sign in 96% of pairs. Ten phonon energies were 37% too low, largely as they leave out the ions beyond the cell.", "light": "Missed. All 16 energies were too low, by 0.45 eV on average (17%; DD-r²SCAN's missed by 12% and HISS's by 11%) and by up to 1.3 in ZnO, though changes over 0.2 eV within a host all had the right sign. Ten widths in GaN were within 11% on average, but their order was unreliable.", "cross_sections": "Missed badly. 30 of 44 got a value. The 16 that release under three times their relaxation energy were off by a median factor of 10, and by up to 10⁵. The other 14 were off by a median factor of about 6,000, and by up to 10¹⁰ or more, nearly all too low, as were all 7 at attractive centres.", "barriers": "Missed. The cross-sections' own had a value for only 11, which missed by 0.02 eV on average, or as much as their size. Of the 16 classical barriers on the curves, 8 were under 0.1 eV, and the rest were 0.12 to 2.3 eV. So a high barrier or a small cross-section here doesn't show that the real capture is slow."}, "known_error": "A random sample, of 69 levels of 25 defects, was repeated in HSE06 in a cell about twice as large, at one k-point. In gaps over 2 eV the levels moved by 0.3% of the gap on average, the relaxation energies by 1.5% of their mean and the barriers by 5% of theirs. In narrower gaps those were 1.3%, 7% and 27%, the last mostly in a few cases. Cross-sections typically moved under twofold, but at worst by over 10⁵ (in Ge). By the later, fuller set of those repeats, about one in nine distances between the minima, and one in seven Huang–Rhys factors, moved by 10% or more. Searching 26 crossings in all coordinates changed their barriers by about 20% of their mean, and lowered 5 by over 0.1 eV. In a small cell, VASP's HSE06 repeated 172 sums of the two relaxation energies to 0.3% of their mean in the wider gaps, and to 0.5% in the narrower. In one more it ended in another electronic state, and was 55% higher. A barrier that rests on an extended curve is rough. Searching 61 defects again, with three times the random moves, found a lower state at 7 of their 183 stable charges (4%).", "definitions": "Q is the mass-weighted distance along the straight line from the higher charge's minimum (x = 0) to the lower's (x = 1). A charge's relaxation energy is its energy at the other's structure above its own minimum. Its phonon energy is from the cell's curvature along Q about that minimum, and its Huang–Rhys factor counts the phonons in its relaxation. A barrier on the curves is the least classical energy at which the two states meet, with the carrier at its band's edge. Tunnelling or a crossing off the line can make a real activation energy far lower, and a repulsive centre's field adds to it. Marcus's is (released − λ)²/4λ, for the mean relaxation energy λ, where the two are within twofold. A capture is inverted if it releases more than the final charge's relaxation energy. Light's energies are vertical ones, between the level and that band's edge. They're given where they lie in the gap and both charges keep the carrier on the defect, and don't show that it glows. A width is at half height, for a Gaussian. It takes one vibration along the line for all those in the cell, and so is narrower than they would give wherever soft and stiff ones both take part. A cross-section is for direct capture by many phonons alone, into one final structure, and is the coefficient over √(3kT/m), with the density-of-states mass. It leaves out capture through excited or hydrogen-like states, other vibrations, Auger capture and light, so a real one can be far larger. The carrier is taken to be in its band, though many oxides trap holes by themselves. A host's atom between the sites, with an empty site beside it, has sometimes just swung aside by about 1 Å, with its bonds whole. A small v is a vacancy.", "notes_with_values_in_HSE06_unless_they_name_another_method": ["Some of these results are doubtful; see the notes after them."], "band_gap_eV": {"HSE06": 5.59, "DD-r²SCAN": 6.65, "HISS": 6.62, "r²SCAN": 4.91}, "level_above_valence_band_eV": {"HSE06": 5.47, "DD-r²SCAN": 6.15, "HISS": 6.08, "r²SCAN": 5.04}, "distance_between_the_minima_u½Å": {"HSE06": 3.28, "DD-r²SCAN": 3.27, "HISS": 3.29, "r²SCAN": 3.21}, "longest_move_of_an_atom_Å": {"HSE06": 0.67, "DD-r²SCAN": 0.66, "HISS": 0.67, "r²SCAN": 0.65}, "part_of_each_relaxation_energy_from_ions_beyond_the_cell_eV": 0.2, "states": [{"charge": -1, "net_spin_μB": 1, "structure_in_HSE06": "One C lies on a 4-fold site of N, with 4 Al at 1.90 Å. One O lies on a 4-fold site of N, with 4 Al at 1.83 to 2.03 Å. Those two atoms are 3.11 Å apart.", "relaxation_energy_eV": {"HSE06": 1.46, "DD-r²SCAN": 1.51, "HISS": 1.55, "r²SCAN": 1.46}, "phonon_energy_meV": {"HSE06": 39, "DD-r²SCAN": 39, "HISS": 39, "r²SCAN": 40}, "Huang_Rhys_factor": {"HSE06": 34.0, "DD-r²SCAN": 35.0, "HISS": 36.0, "r²SCAN": 34.0}}, {"charge": -2, "net_spin_μB": 0, "structure_in_HSE06": "One C lies on a 4-fold site of N, with 4 Al at 1.90 to 1.91 Å. One O lies 0.86 Å from a 4-fold site of N, with 3 Al at 1.74 to 1.88 Å. Those two atoms are 3.23 Å apart.", "relaxation_energy_eV": {"HSE06": 1.22, "DD-r²SCAN": 1.34, "HISS": 1.45, "r²SCAN": 1.11}, "phonon_energy_meV": {"HSE06": 37, "DD-r²SCAN": 39, "HISS": 39, "r²SCAN": 37}, "Huang_Rhys_factor": {"HSE06": 29.0, "DD-r²SCAN": 31.0, "HISS": 33.0, "r²SCAN": 26.0}}], "electron_capture": {"reaction": "C_N–O_N(-1) + e⁻ → C_N–O_N(-2)", "centre": "repulsive", "energy_released_eV": {"HSE06": 0.12, "DD-r²SCAN": 0.5, "HISS": 0.54, "r²SCAN": -0.14}, "Marcus's_barrier_eV": {"HSE06": 0.28, "DD-r²SCAN": 0.15, "HISS": 0.15, "r²SCAN": 0.39}, "absorbed_light_that_frees_the_carrier_eV": {"HSE06": 1.58, "DD-r²SCAN": 2.01, "HISS": 2.09, "r²SCAN": 1.32}, "direct_multiphonon_cross_section_at_300_K_cm²": {"HSE06": 1.9e-21, "DD-r²SCAN": 5e-19, "HISS": 3.9e-19, "r²SCAN": 1.1e-23}, "its_range_among_the_hybrids_in_decades": 2.4, "in_HSE06": {"coupling_eV_per_u½Å": 0.1, "coupling_taken_at": "C_N–O_N(-2)", "Sommerfeld_factor_at_300_K": 0.0077, "coefficient_at_300_K_cm³_per_s": 4e-14, "cross_section_cm²": {"150 K": "under 1e-24", "450 K": 1.2e-19}, "its_activation_energy_near_300_K_eV": 0.31}}, "hole_capture": {"reaction": "C_N–O_N(-2) + h⁺ → C_N–O_N(-1)", "centre": "attractive", "energy_released_eV": {"HSE06": 5.47, "DD-r²SCAN": 6.15, "HISS": 6.08, "r²SCAN": 5.04}, "barrier_on_the_curves_eV": {"HSE06": "over 2.5", "DD-r²SCAN": "over 2.5", "HISS": "over 2.5", "r²SCAN": "over 2.5"}, "Marcus's_barrier_eV": {"HSE06": "over 2.5", "DD-r²SCAN": "over 2.5", "HISS": "over 2.5", "r²SCAN": "over 2.5"}, "emitted_light_eV": {"HSE06": 4.01, "DD-r²SCAN": 4.64, "HISS": 4.53, "r²SCAN": 3.58}, "its_width_at_0_K_eV": {"HSE06": 0.56, "DD-r²SCAN": 0.57, "HISS": 0.58, "r²SCAN": 0.56}, "doubts_on_the_cross_section": "In HSE06 the capture releases over three times its relaxation energy, where one vibration gives far too little, and other routes usually take over. An attractive centre often captures much faster through its hydrogen-like states.", "direct_multiphonon_cross_section_at_300_K_cm²": {"HSE06": "under 1e-24", "DD-r²SCAN": "under 1e-24", "HISS": "under 1e-24", "r²SCAN": "under 1e-24"}, "in_HSE06": {"coupling_eV_per_u½Å": 0.005, "coupling_taken_at": "C_N–O_N(-2)", "Sommerfeld_factor_at_300_K": 32.0}}, "agreement_between_methods": {"the_level_lies": {"in the gap's upper half": "HSE06, DD-r²SCAN and HISS", "outside the gap": "r²SCAN"}, "the_lower_barrier_on_the_curves_is": {"the electron's": "HSE06, DD-r²SCAN, HISS and r²SCAN"}, "the_electron's_capture_is": {"not inverted": "HSE06, DD-r²SCAN, HISS and r²SCAN"}, "the_hole's_capture_is": {"inverted": "HSE06, DD-r²SCAN, HISS and r²SCAN"}, "range_of_λ_among_the_hybrids_as_percent_of_its_mean": 11}, "atoms_in_HSE06": {"orbital_that_takes_the_carrier": "By Löwdin's projections at x = 0.5 and one k-point, which can make like atoms differ, it has 29% on Al7 (mostly p), 17% on Al6 (mostly p), 11% on O1 (mostly p) and 5% on N2 (mostly p), and 5% on the half of the atoms that is furthest from the defect.", "bonds_and_near_distances_that_change_most_Å_from_-1_to_-2": ["Al7–O1 2.027 → 2.774", "Al6–O1 2.021 → 1.877", "Al6–N1 1.955 → 2.076", "Al1–O1 1.833 → 1.743", "Al2–O1 1.885 → 1.798", "Al6–N3 1.897 → 1.956"], "columns": "atom | place at x = 0, in Å from the defect's middle | move to x = 1, in Å | moments at x = 0 and 1, in μB | Bader charges likewise", "nearest_atoms": ["C1 | 0.69 -0.40 1.34 | 0.01 0.00 -0.01 | 0.00 0.00 | -3.05 -3.07", "O1 | -0.69 0.40 -1.34 | 0.00 -0.63 -0.24 | 0.10 0.00 | -1.86 -1.81", "Al1 | -0.80 0.46 -3.17 | 0.00 -0.08 -0.04 | 0.01 0.00 | 2.50 2.50", "Al2 | 0.80 -0.46 -0.55 | -0.02 -0.06 -0.02 | 0.01 0.00 | 2.46 2.46", "Al3 | -0.86 0.50 1.96 | 0.00 0.04 -0.07 | 0.03 0.00 | 2.45 2.45", "Al4 | 2.26 0.49 1.94 | 0.00 0.00 0.00 | 0.00 0.00 | 2.45 2.45", "Al5 | 0.71 -2.20 1.94 | 0.00 0.00 -0.01 | 0.00 0.00 | 2.45 2.45", "Al6 | -2.38 -0.28 -0.47 | 0.15 0.09 -0.04 | 0.19 0.00 | 2.24 2.38", "Al7 | -0.95 2.21 -0.47 | -0.06 0.04 0.09 | 0.19 0.00 | 2.23 1.24", "N1 | -2.36 -2.13 -1.11 | -0.03 -0.06 0.02 | 0.00 0.00 | -2.47 -2.46", "N2 | -0.84 2.33 1.42 | -0.01 0.09 0.10 | 0.05 0.00 | -2.52 -2.53", "N3 | -3.98 0.47 -1.17 | 0.03 0.01 0.01 | 0.06 0.00 | -2.52 -2.50", "N4 | -2.39 3.22 -1.17 | -0.04 0.07 0.03 | 0.06 0.00 | -2.52 -2.52"]}, "curves_in_HSE06": {"columns": "x | Q in u½Å | the cell's energy in eV above its own minimum, of C_N–O_N(-1) | of C_N–O_N(-2). Brackets mark a point that the curve leaves out, as one charge's electrons are changing their state there or before it, and a dash one that wasn't obtained.", "points": ["-0.74 | -2.42 | 2.693 | (3.941)", "-0.61 | -1.99 | 1.480 | (2.753)", "-0.46 | -1.49 | 0.663 | (1.943)", "-0.31 | -1.01 | 0.246 | (1.497)", "0.00 | 0.00 | 0.000 | 1.018", "0.17 | 0.55 | 0.044 | 0.812", "0.33 | 1.09 | 0.158 | 0.591", "0.50 | 1.64 | 0.332 | 0.369", "0.67 | 2.18 | 0.568 | 0.178", "0.83 | 2.73 | 0.874 | 0.047", "1.00 | 3.28 | 1.258 | 0.000", "1.29 | 4.23 | 2.134 | 0.163", "1.55 | 5.08 | 3.169 | 0.618", "1.81 | 5.94 | 4.477 | 1.411", "2.09 | 6.84 | 6.111 | 2.597"]}, "host_crystal": {"primitive_cell_Å": ["3.1071 0.0000 0.0000", "-1.5536 2.6908 0.0000", "0.0000 0.0000 4.9789"], "supercell_matrix": [[-4, 0, 0], [1, -2, 2], [2, 5, 0]], "nearest_image_Å": 12.4, "means_over_directions_in_r²SCAN": {"optical_permittivity": 4.24, "static_permittivity": 8.23, "mean_longitudinal_optical_phonon_meV": 113}, "masses_of_one_band_and_valley_in_HSE06": {"electron": {"density_of_states": 0.3, "harmonic_mean": 0.3}, "hole": {"density_of_states": 1.6, "harmonic_mean": 0.64}}}, "notes_on_the_results": {"notes_with_values_in_HSE06_unless_they_name_another_method": ["C_N–O_N(-1) is never the lowest charge (a negative U), by at least 0.13 eV: 0 and -2 are equal at 5.55 eV from the valence band's edge.", "This C_N–O_N(-2) lies 0.05 eV above the lowest that was found at that charge. The level between the two charges' lowest states is at 5.42 eV from the valence band's edge.", "In the search for starts this pair at -2 lay above its separated parts at every Fermi level, so there it isn't bound, and would last only while they can't move.", "When the lowest C_N–O_N(-2) was given a hole, it relaxed to a state 0.13 eV above the lowest C_N–O_N(-1).", "In HSE06, DD-r²SCAN, HISS and r²SCAN an atom moves by over 0.6 Å, so one straight vibration describes the change only roughly.", "In r²SCAN the level lies outside the gap, so one of the two charges would give up its carrier to a band."]}, "run_times": ["HSE06 relaxation and search for lower electronic states in our DFT code, 4 runs (160 atoms): 18 to 35 s each on one H100.", "HSE06 in our DFT code: both charges' relaxations, the points of both curves, and the searches for lower electronic states (160 atoms): 179 s on one H100.", "HSE06 relaxation of the perfect supercell, and band edges in the primitive cell, in our DFT code (160 atoms): 10 s on one H200.", "HSE06 electron–phonon couplings with the band edges in our DFT code (160 atoms): 89 s on one H100.", "DD-r²SCAN in our DFT code: both charges' relaxations, the points of both curves, and the searches for lower electronic states (160 atoms): 179 s on one H100.", "DD-r²SCAN relaxation of the perfect supercell, and band edges in the primitive cell, in our DFT code (160 atoms): 15 s on one H200.", "HISS in our DFT code: both charges' relaxations, the points of both curves, and the searches for lower electronic states (160 atoms): 189 s on one H100.", "HISS relaxation of the perfect supercell, and band edges in the primitive cell, in our DFT code (160 atoms): 26 s on one H200.", "r²SCAN in our DFT code: both charges' relaxations, the points of both curves, and the searches for lower electronic states (160 atoms): 689 s on 32 vCPUs (AMD EPYC 9755).", "r²SCAN relaxation of the perfect supercell, and band edges in the primitive cell, in our DFT code (160 atoms): 20 s on one H200."]}